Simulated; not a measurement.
{"step": "Al(N(CH3)2)3* → Al(N(CH3)2)2* + N(CH3)2*", "covered_by": "iPr-amd*, 2 in the cell, or 1.1 a nm²", "abbreviations": {"iPr-amd": "N,N'-diisopropylacetamidinate, C8H17N2"}, "face": "θ-CuAl₂(001)", "about": "Part of a network of reactions for the thermal atomic layer deposition of CuAl2 on itself. The slab was cut from the crystal at rev-vdW-DF2's lattice (a = 6.044, c = 4.870 Å), and is 7.1 Å thick, with its lowest 55% of atoms held and Al outermost. In rev-vdW-DF2 it had the lowest surface energy of 29 endings of 9 low-index faces that aren't polar, each in its smallest cell, at chemical potentials midway between those of the film's equilibria with its two neighbouring solids. In rev-vdW-DF2's tests of this slab with Cl, CO and an adatom, a finer k-mesh than the energies' moved an energy of adsorption by up to 0.07 eV (5.8%), a wider cell (where the site was the same) by 0.02 eV (1.8%), and more held layers by 0.10 eV (8.0%), where the percentages are of those energies' mean size. The film is taken to be this form of the crystal, though it may grow in another, or be amorphous.", "method": "Plane-wave PAW DFT in our DFT code. rev-vdW-DF2 made the structures and vibrations, from starts that learned potentials proposed, and r²SCAN+rVV10, optB88-vdW and RPBE are single points on those structures. optB88-vdW is close kin to rev-vdW-DF2, so their agreement shows little. RPBE has no dispersion, so it binds large fragments too weakly, to the slab and to each other. A star marks what is adsorbed. Energies are electronic, with no zero-point energy unless they say so. PET-MAD ran with D3 dispersion. The slab is Al80Cu30, with its lowest 60 atoms held, in a cell of 1.83 nm² by 25 Å, with a dipole correction. Its k-mesh is 2×2 shifted for structures and 3×3 for energies, which are extrapolated from a Gaussian smearing of 0.2 eV. Each energy had a search for lower electronic states. rev-vdW-DF2's also tested for a magnet, and the other methods have spin only where it found one. In a bond or a structure the slab's atoms are marked (s) and the layer's (l), and z is from the slab's highest atom under the layer alone. Atoms count as bonded within 1.22 times the sum of their covalent radii plus 0.1 Å, and hollows of different stacking aren't told apart. Wavenumbers are with the slab held still, so by the reduced mass the stretch of a bond to one of its atoms is too low, by up to about half where that atom is much the lighter. The layer is held still too, so the stretch of a heavy atom's bond to one of its light atoms can be several times too low. The layer's copies are spectators, and whatever the equation names is added to them. Every structure has that same count, which stay whole on the slab but are arranged anew, and its energy is taken against the layer alone, as its own search arranged it, which needn't be the lowest way. What is added can squeeze the spectators into the rest of a small cell, which can cost more than on a wide face at this coverage. Only a metal atom that is added, bare or in a complex, may bond to spectators, and not if one of its ligands is their like. Any other bond to one counts as another species, and so as another step. Whether such a layer would form, or last at a process's temperature, isn't tested here. Each reactant and product is at its lowest found, in a cell of its own with the whole layer. But Al(N(CH3)2)3* was sought by landing the free molecule, so a lower form may lie behind a barrier. A path may pass through such a form, and the values still count from the given one.", "the_layer_alone_in_rev-vdW-DF2": {"copies_by_their_bonds": {"N to 1 Al (×2)": 2}}, "search": "The learned potential PET-MAD began 18 scans and 40 guesses with the bonds half made, tried tops in 112 further arrangements of the spectators, and refined the lowest. DFT tried 3 of its lowest paths, and a lower one may exist. Moves between sites, of the spectators too, are taken to be faster than the step.", "known_errors": ["Against 15 barriers of small molecules on Ru, Rh, Ir and NiAl, derived from measurements (three are those of functionals that match molecular beams, one of them RPBE), the mean absolute error was 0.41 eV (46% of the mean size) in rev-vdW-DF2, 0.50 (55%) in r²SCAN+rVV10, 0.35 (39%) in optB88-vdW and 0.16 (18%) in RPBE. On average rev-vdW-DF2 put the 7 from the gas 0.56 eV (77%) too low, the 5 splittings on the surface 0.29 eV (31%) too low and the 3 recombinations 0.28 eV (22%) too high. In rev-vdW-DF2, 29 differences between them of over 0.2 eV (0.87 on average) were 58% off, and 86% had the right sign. So rev-vdW-DF2 missed our pass mark (0.2 eV and 25%, with differences under 50% off and 85% right in sign). RPBE met it. Trends between faces are barely tested. No measured case had a halogen, a precursor or a large ligand, or was on Mo or a silicide.", "In all 26 whole reactions that were checked against tabulated enthalpies (of metal halides, carbonyls and RuO₄), all four methods put the way from the gaseous precursor to the film too far uphill, by a mean 1.6 to 1.9 eV a molecule (47% to 57% of the mean size). Their spread doesn't show this error, and how it's shared among the steps is unknown.", "That check is of clean faces. Among spectators only two values were checked, water's binding among O on Ru and CO's barrier to burning among O on Rh (with 0.44 of a layer, against the measured 0.5), and the mean absolute error was 0.18 eV (20% of the mean size) in rev-vdW-DF2, 0.33 (37%) in r²SCAN+rVV10, 0.18 (21%) in optB88-vdW and 0.27 (30%) in RPBE. These are too few for a pass.", "A lower arrangement may exist. A fragment that is no step's reactant has seldom had such a start.", "Of 161 random states and tops on covered faces, a search twice as long from another seed found one lower by over 0.1 eV for 29 (18%), by 1.12 eV at most, and only a higher one for 25. It found one for 1 of the 2 that had none.", "In 14 random cases with no spin in the narrower cells, VASP's r²SCAN+rVV10 gave the saddles' heights over their two ends within 0.008 eV of this program's on average (1.0% of their mean size), and 0.04 eV at worst."], "outcome": "The top is a saddle that was converged on DFT's forces, with a negative curvature along its mode. DFT relaxations from its two sides gave the structures before and after it. Those could stop at 0.05 eV/Å, so either may be a shelf and no true minimum.", "top_above_the_reactants_eV": {"covered": {"rev-vdW-DF2": 1.08, "r²SCAN+rVV10": 1.26, "optB88-vdW": 1.06, "RPBE": 0.99, "range": "0.27 eV, 25% of their mean size (0.20 eV without RPBE)"}, "clean": {"rev-vdW-DF2": 0.87, "r²SCAN+rVV10": 1.09, "optB88-vdW": 0.84, "RPBE": 0.59}}, "top_above_the_free_molecule_eV": {"covered": {"rev-vdW-DF2": -1.53, "r²SCAN+rVV10": -1.62, "optB88-vdW": -1.78, "RPBE": 0.89, "range": "2.67 eV, 184% of their mean size (0.25 eV without RPBE)", "signs": "differ, but only by RPBE's"}, "clean": {"rev-vdW-DF2": -1.82, "r²SCAN+rVV10": -1.83, "optB88-vdW": -1.95, "RPBE": -0.48}}, "rise_of_the_top_from_the_clean_face_eV": {"rev-vdW-DF2": 0.29, "r²SCAN+rVV10": 0.21, "optB88-vdW": 0.17, "RPBE": 1.37, "range": "1.20 eV, 235% of their mean size (0.12 eV without RPBE)", "signs": "agree"}, "entrance": "PET-MAD pressed the molecule through the layer onto the slab and lifted it off in several ways, and DFT relaxed only the highest point of the lowest one or two, with the height of its centre held and springs that keep its bonds from stretching far, which can raise it. A point whose layer then moved by over 0.8 Å is passed over, so the easiest way in may be lower. It lay 6.5 Å from the slab, and at -0.22 eV against the free molecule in rev-vdW-DF2. So no clear barrier over the gas was seen, but the potential may hide one further in. The layer moved by up to 0.3 Å in that relaxation, so a point further in may lie higher.", "rates": {"about": "By transition-state theory, at kT/h over the highest in free energy of the top and the two sides, with no tunnelling, diffusion or count of equivalent paths. Where two fragments meet, a constant is per site, and is to be multiplied by both coverages. The adsorbate's atoms vibrate harmonically on a rigid slab, with imaginary modes and those under 50 cm⁻¹ raised to that, which understates the entropy of what is loosely bound. They leave out the layer's own vibrations and the entropy of its arrangements. The products apart have no energy here, so no rise to them is counted.", "°C": [200, 300, 400], "forward": {"rev-vdW-DF2_zero_point_change_to_the_top_eV": -0.06, "rev-vdW-DF2_prefactor_over_the_top_at_300_°C_per_s": "2.6e+13", "log10_rate_constant_per_s": {"rev-vdW-DF2": [2.5, 4.5, 5.9], "r²SCAN+rVV10": [0.5, 2.8, 4.4], "optB88-vdW": [2.7, 4.6, 6.0], "RPBE": [3.4, 5.2, 6.5], "range": [2.9, 2.4, 2.1], "range_without_RPBE": [2.2, 1.8, 1.6]}}, "from_the_gas": {"about": "Of an ideal gas that is trapped at every collision, and then either leaves or takes this step, on 15 sites a nm². It assumes a free way to where the path begins, which may be a ready hole in the layer, so the real chance may be orders of magnitude lower.", "collisions_per_site_and_s_at_10_Pa": [6400.0, 5800.0, 5400.0], "log10_chance_per_collision_if_the_way_in_is_free": {"rev-vdW-DF2": [0.0, 0.0, 0.0], "r²SCAN+rVV10": [0.0, 0.0, 0.0], "optB88-vdW": [0.0, 0.0, 0.0], "RPBE": [-16.4, -14.6, -13.3], "range": [16.4, 14.6, 13.3], "range_without_RPBE": [0.0, 0.0, 0.0]}}}, "in_rev-vdW-DF2": {"apart": {"Al(N(CH3)2)3*": "Al to 3 Al; N to 1 Al (×2)"}, "along_the_path": {"before": {"eV_against_the_top_on_the_structures_mesh": -1.0, "parting_Al1–N15_Å": 1.98, "bonded": "Al to 3 Al; N to 1 Al (×2)"}, "top": {"eV_against_the_top_on_the_structures_mesh": 0.0, "parting_Al1–N15_Å": 3.19, "bonded": "Al to 3 Al; N to 1 Al (×2)"}, "after": {"eV_against_the_top_on_the_structures_mesh": -0.58, "parting_Al1–N15_Å": 3.91, "bonded": "Al to 3 Al; N to 1 Al; N to 2 Al"}}, "at_the_top": {"bonds_to_the_slab_Å": {"Al1–Al(s)": [2.57, 2.8, 3.06], "N6–Al(s)": [2.05], "N15–Al(s)": [1.93]}, "own_bonds_Å": {"Al1–N6": 1.94, "C2–N6": 1.48, "N6–C7": 1.48, "C11–N15": 1.45, "N15–C16": 1.46, "Al1–N24": 1.81, "C20–N24": 1.45, "N24–C25": 1.45}, "bader_charge_e": -1.43, "bader_charges_e": {"Al1": 1.09, "C2": 0.28, "N6": -1.5, "C7": 0.28, "C11": 0.33, "N15": -1.36, "C16": 0.32, "C20": 0.35, "N24": -1.39, "C25": 0.36}, "work_function_eV": {"the_layer_alone": 2.96, "with_it": 2.8}, "wavenumbers_cm-1": "154i 71 73 87 96 108 109 127 131 165 177 191 205 214 228 229 244 250 253 264 275 275 289 315 357 378 457 474 524 623 890 915 979 1019 1031 1059 1060 1076 1082 1096 1103 1127 1130 1138 1165 1204 1208 1253 1371 1375 1390 1393 1400 1402 1411 1415 1417 1420 1423 1426 1430 1435 1444 1446 1451 1466 2831 2836 2847 2849 2850 2870 2878 2882 2897 2899 2925 2943 2946 2952 2968 2978 3019 3022", "to_the_nearest_spectators_Å": ["H4–H(l) 2.20", "H10–H(l) 2.27"], "structure_Å": "Al1 0.00 0.00 1.78; C2 -2.81 -0.60 2.40; H3 -2.73 -0.66 3.50; H4 -3.85 -0.34 2.14; H5 -2.59 -1.59 1.97; N6 -1.89 0.41 1.84; C7 -2.13 1.71 2.50; H8 -1.43 2.47 2.11; H9 -2.01 1.64 3.59; H10 -3.16 2.05 2.28; C11 -0.83 -3.61 2.67; H12 -0.97 -2.92 3.52; H13 -0.61 -4.61 3.09; H14 -1.79 -3.69 2.12; N15 0.23 -3.18 1.78; C16 1.50 -3.19 2.50; H17 1.78 -4.22 2.80; H18 2.32 -2.80 1.87; H19 1.45 -2.57 3.42; C20 2.11 0.13 3.65; H21 2.38 1.03 4.24; H22 2.51 -0.75 4.20; H23 2.64 0.18 2.68; N24 0.68 0.04 3.46; C25 -0.01 -0.04 4.73; H26 -1.09 -0.15 4.60; H27 0.35 -0.90 5.33; H28 0.17 0.87 5.34; Al(s) 0.01 -2.24 0.10; Al(s) -2.29 0.56 -0.17; Al(s) 1.03 0.93 -0.38; H(l) -5.48 -0.11 3.59; H(l) -4.53 3.18 3.70"}}, "notes_on_the_results": {"doubts": ["Al(N(CH3)2)3*, with the layer, moves an atom of the slab by about 0.77 Å, so it doesn't simply lie on the face as that was cut."]}, "run_times": ["a search for a fragment's layers with the learned potential PET-MAD (245 atoms): 4,345 s on 16 vCPUs (AMD EPYC).", "anneals by molecular dynamics, and relaxations with a learned potential, and not DFT (164 atoms): 120 s on one shared H100.", "relaxations with a learned potential, and not DFT (164 atoms): 2 s on one shared H100.", "rev-vdW-DF2 relaxation of a slab in our DFT code, 5 runs (164 atoms): 192 to 304 s each on 16 vCPUs (AMD EPYC).", "rev-vdW-DF2 single point on a slab in our DFT code, with a search for lower electronic states, 4 runs (164 to 192 atoms): 42 to 837 s each on 16 vCPUs (AMD EPYC, Intel Xeon).", "a search for a fragment's poses with the learned potential PET-MAD (138 atoms): 2,027 s on 16 vCPUs (AMD EPYC).", "a search for a step's saddles with the learned potential PET-MAD, 2 runs (138 to 192 atoms): 1,009 to 3,370 s each on 16 vCPUs (Intel Xeon).", "a search for a fragment's poses among spectators with the learned potential PET-MAD (192 atoms): 5,428 s on 16 vCPUs (AMD EPYC).", "rev-vdW-DF2 search for a saddle and its ends in our DFT code, with the learned potential PET-MAD choosing the steps (192 atoms): 2,635 s on 16 vCPUs (Intel Xeon).", "r²SCAN+rVV10 single point on a slab in our DFT code, with a search for lower electronic states, 2 runs (164 to 192 atoms): 362 to 453 s each on 16 vCPUs (Intel Xeon).", "optB88-vdW single point on a slab in our DFT code, with a search for lower electronic states, 2 runs (164 to 192 atoms): 101 to 391 s each on 16 vCPUs (Intel Xeon).", "RPBE single point on a slab in our DFT code, with a search for lower electronic states, 2 runs (164 to 192 atoms): 60 to 65 s each on 16 vCPUs (AMD EPYC).", "rev-vdW-DF2 force constants of an adsorbate by finite differences in our DFT code, 5 runs (192 atoms): 645 to 2,449 s each on 16 vCPUs (AMD EPYC, Intel Xeon)."]}